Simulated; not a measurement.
{"formula": "Ca2Y3Pt2", "space_group": "C2/m", "property": "optical response and colour of a metal", "method": {"name": "r²SCAN", "program": "dft", "known_error": "In our tests on 21 metals, its reflectance near 633 nm missed the measured one by 4 percentage points in the median, but by 19 to 28 in copper, TiN and AuAl₂, and in an earlier test by 38 in VN."}, "notes": ["The spectrum is that of independent particles, without local fields or spin–orbit coupling. The free electrons' damping isn't calculated, but taken as 0.1 eV. The transitions between bands are smeared by 0.1 eV, and their lifetimes, which would smooth peaks and dips, are left out.", "A reflectance is a flat surface's at normal incidence, and the colour is that of its mirror reflection in daylight. They and ε are means over polarisations. The film is free-standing and has that mean ε, and the sunlight is AM1.5G. The sphere is far smaller than the wavelength, and a value for a range is a mean over photon energy.", "The lowest plasmon is taken as the first energy at which ε₁ rises through zero with an ε₂ under 2, or under 5 if that zero is sharp. The strongest peak of energy loss can lie far higher. Over 8 eV ε₁ often grazes zero, so the plasmon can be many eV wide, and another zero could have counted. Its energy hasn't been tested against measurement."], "values": {"unscreened_plasma_energy_of_free_electrons_eV": 2.17, "least_unscreened_plasma_energy_over_polarisations_eV": 1.64, "polarisation_of_plasmon_and_onset": "in the direction in which the crystal conducts best", "lowest_plasmon_eV": 11.46, "interband_onset_eV": null, "reflectance_percent": {"450 nm": 46, "550 nm": 56, "633 nm": 59, "650 nm": 59}, "permittivity_at_633_nm": {"ε1": -5.9, "ε2": 15}, "interband_ε2": {"0.5 eV": 63, "0.75 eV": 46, "1 eV": 34, "1.25 eV": 24, "1.5 eV": 21, "2 eV": 14, "3 eV": 6.5, "5 eV": 6.7}, "plasmonic_quality_−ε1/ε2_at_633_nm": 0.39, "colour_CIELAB": {"L*": 80, "a*": -1, "b*": 9, "C*": 9}, "sunlight_absorbed_by_an_opaque_piece_percent": 42, "daylight_through_a_10_nm_film_percent": 35, "width_of_hyperbolic_range_eV": 0.0, "absorption_of_a_small_sphere_in_water_um2_per_um3": {"400 to 700 nm": 30, "700 to 1350 nm": 6.3}, "mean_interband_ε2_from_800_to_2500_nm": 35}, "structure": {"cell": {"a": 12.688, "b": 3.875, "c": 9.205, "beta": 118.94}, "sites": [["Ca", "4i", 0.3317, 0, 0.1957], ["Y", "2a", 0, 0, 0], ["Y", "4i", 0.1198, 0, 0.4361], ["Pt", "4i", 0.3356, 0, 0.7546]], "relaxed_in": "r²SCAN", "starting_structure": "a calculated one from the Alexandria database"}, "ground_state": {"method": "r²SCAN", "program": "dft", "energy_above_hull_meV_per_atom": 32, "magnetic_order": "none"}, "notes_on_the_results": {"notes": ["The free electrons' plasma energy is 2.17 eV (2.7 along b, 2.0 at 11° from a and 1.6 at 40° from c). The plasmon is given for light polarised in the direction in which the crystal conducts best. That polarisation's ε₁ first rises through zero at 3.66 eV, but with an ε₂ of 5.6 that is too damped to count as a plasmon. The lowest zero that is sharp, or has little loss, is the plasmon at 11.46 eV.", "Up to 8 eV, the mean ε₂ of the transitions between bands has a local peak of 6.6 at 4.2 eV. For light polarised in the direction in which the crystal conducts best, the ε₂ of the transitions between bands is already over 1 at 0.3 eV, the lowest energy that is looked at, so no onset is given. A clear window, in which it stays under 1 just above the plasmon, is looked for only where the plasmon lies under 5 eV.", "At 633 nm, depending on the polarisation, the reflectance runs from 55 to 61%, a contrast of 7 points by the unrounded values.", "Between 0.5 and 5 eV, a small sphere of it in water absorbs with its most prominent peak at 3.24 eV, where its cross-section for each volume is 57 μm² per μm³ and ε is −2.7 + 4.7i for the polarisation that absorbs most. The sphere's plasmon needs ε₁ near −3.5 and a small ε₂.", "From 0.3 eV, the lowest energy that is looked at, to 1.63 eV, ε₁ is negative for one polarisation and positive for another, and that is the widest of several such stretches. But to count as hyperbolic it has to be larger in size than ε₂ in both, and no such range is 0.05 eV wide. Within that stretch it comes nearest at 0.62 eV, where ε is −21 + 55i at 18° from a and 21 + 54i at 47° from c."]}, "run_times": {"this_property": ["r²SCAN single point with independent-particle optics (7 atoms, 300 k-points, 136 bands, k·p interpolation between the k-points): 2.2 min on 4 vCPUs (AMD EPYC)."]}}